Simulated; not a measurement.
{"formula": "Fr2CuMnCl6", "space_group": "I4/mmm", "property": "relaxed structure and formation energy", "method": {"name": "r²SCAN+U+rVV10 (U = 1.7 eV on Mn)", "program": "dft", "known_error": "On oxides and halides with a U in our tests, it missed measured formation enthalpies by 0.03 eV per atom and volumes by 2% on average."}, "notes": ["DFT took every step of the relaxation. No distortion of lower symmetry was looked for, except any that an order of spins or orbitals brings, so the crystal may be unstable against one.", "The values with spin–orbit coupling rest on a further run, with no atom moved and the spins started along c. All the others leave it out.", "The hull is built from a list of measured and predicted phases of these elements, in the same method. Most of those were relaxed by a learned potential and then loosely by DFT, which in a few left the potential's cell as it was.", "The energies of the metals with a U, and of O₂, F₂ and Cl₂, each have a shift that is fitted to measured formation enthalpies.", "A label such as Cl1 counts that element's sites, in the structure's order.", "Nearly all the compounds of Fr from which the hull is built are copies of like elements' compounds, so a missing competing phase is likelier than usual.", "r²SCAN binds monovalent Cu in halides too weakly against divalent Cu and the metal, by 0.3 to 0.5 eV for each Cu atom in our tests against measurement. So it makes the real CuCl, CuBr and CuI unstable, and halides with less Cu too stable.", "Francium has no stable isotope, so this crystal is radioactive.", "r²SCAN+U+rVV10 can choose the wrong magnetic order, or give one to a crystal that really has none."], "caution": "Some of these results are doubtful; see the notes after them.", "structure": {"cell": {"a": 7.013, "c": 10.758}, "sites": [["Fr", "4d", 0, 0.5, 0.25], ["Cu", "2a", 0, 0, 0], ["Mn", "2b", 0, 0, 0.5], ["Cl", "4e", 0, 0, 0.2796], ["Cl", "8h", 0.234, 0.234, 0]], "relaxed_in": "r²SCAN+U+rVV10 (U = 1.7 eV on Mn)", "before_relaxation": {"source": "a guess, made by putting other elements into another crystal's structure, with its cell estimated from like compounds, by learned potentials and a fit to DFT's volumes", "space_group": "I4/mmm", "cell": {"a": 7.419, "c": 9.971}, "sites": [["Fr", "4d", 0, 0.5, 0.25], ["Cu", "2a", 0, 0, 0], ["Mn", "2b", 0, 0, 0.5], ["Cl", "4e", 0, 0, 0.2228], ["Cl", "8h", 0.2727, 0.2727, 0]]}}, "values": {"formation_energy_eV_per_atom": -1.654, "energy_above_hull_meV_per_atom": 17, "band_gap_eV": 0.6, "gap_is_direct": false, "least_direct_gap_eV": 0.74, "density_g_per_cm3": 4.88, "volume_Å3_per_atom": 26.46, "magnetic_order": "ferrimagnetic", "kind_of_order_is_decided_in_this_method": true, "net_moment_μB_per_formula_unit": 4.0, "formation_energy_with_spin_orbit_eV_per_atom": -1.653, "band_gap_with_spin_orbit_eV": 0.6, "dimensions_of_bonding": 3, "is_polar": false, "nearest_neighbours_Å": {"Cu–Cl": 2.32, "Mn–Cl": 2.37, "Fr–Cl": 3.52}, "neighbours": {"Fr": "12 Cl (4 at 3.52 and 8 at 3.66 Å) [FrCl₁₂ cuboctahedron]", "Cu": "6 Cl (4 at 2.32 and 2 at 3.01 Å)", "Mn": "6 Cl (2 at 2.37 and 4 at 2.64 Å) [MnCl₆ octahedron, uneven bonds]", "Cl1": "1 Mn at 2.37 Å, 1 Cu at 3.01 Å (Mn–Cl–Cu 180°) and 4 Fr at 3.52 Å", "Cl2": "1 Cu at 2.32 Å, 1 Mn at 2.64 Å (Cu–Cl–Mn 180°) and 4 Fr at 3.66 Å"}, "lowest_mixture_of_other_formulas": [{"formula": "FrCuCl3", "space_group": "P6_122", "share_of_atoms": 0.5, "formation_energy_eV_per_atom": -1.385, "structure_is_by_analogy": true}, {"formula": "FrMnCl3", "space_group": "R-3m", "share_of_atoms": 0.5, "formation_energy_eV_per_atom": -1.957, "structure_is_by_analogy": true}], "energy_above_that_mixture_meV_per_atom": 17}, "notes_on_the_results": {"notes": ["The crystal's relaxation moved far from the starting structure.", "Through its 6 Cl, Cu shares corners with 6 Mn. Through its 6 Cl, Mn shares corners with 6 Cu. That count leaves out Fr.", "The formation energy is relative to bcc Fr (a calculated form, as the solid has never been made), fcc Cu, Mn's fitted energy and Cl₂'s fitted energy.", "Another structure of this formula, one built by analogy with a form of Cs₂CuMnCl₆, in space group I4/mmm too but with its atoms arranged differently, lies 13 meV per atom above the crystal.", "The gap depends on the magnetic order: on the k-points of the final runs in r²SCAN+U+rVV10, an order with opposed spins at +3.6 meV per Mn has a gap about 0.3 eV wider than the given order's.", "Occupations of the d shells' natural orbitals, out of 1 for each spin, with U = 1.7 eV on Mn: Mn, majority 1.00 × 3, 0.98, 0.95 and minority 0.13, 0.08, 0.04 × 2, 0.02.", "The band gap is indirect, from a point near k = (0.22, 0, 0) to the zone-boundary point k = (0.5, 0, 0.5). Both edges of the gap belong to the majority spin. The least direct gap within one spin lies at a point near k = (0.41, 0, 0). Here k is in the reciprocal axes of the conventional cell.", "The crystal has moments on Cu, which has no U, and in our tests on such compounds the gap in r²SCAN+U+rVV10 was typically a third of HSE06's."]}, "run_times": {"relaxation_and_ground_state": ["r²SCAN+U+rVV10 single point, 5 runs (10 atoms, spin-polarised): from 45 s (5×5×5 k-mesh, light settings) to 90 s (45 k-points) on 4 vCPUs, summing to 4.9 min.", "r²SCAN+U+rVV10 single point, 10 runs (spin-polarised): from 15 s to 53 s (both of those: 20 atoms, 64 k-points, light settings) on 16 vCPUs, summing to 6.2 min.", "r²SCAN+U+rVV10 search for the lowest filling of the orbitals (10 atoms, 2×2×2 k-mesh, spin-polarised, light settings): 29 s on 4 vCPUs (Intel Xeon).", "r²SCAN+U+rVV10 relaxation, 5 runs (spin-polarised): from 2.2 min (10 atoms, 5×5×5 k-mesh, 8 steps) to 5.1 min (20 atoms, 32 k-points, 11 steps) on 16 vCPUs (Intel Xeon), summing to 18 min.", "r²SCAN+U+rVV10 single point with band energies, 4 runs (10 atoms, spin-polarised): from 17 s (4×4×4 k-mesh, bands at 14 k-points) to 59 s (144 k-points, bands at 95 k-points) on 16 vCPUs, summing to 3.0 min.", "r²SCAN+U+rVV10+SOC single point with band energies (10 atoms, 4×4×4 k-mesh, bands at 14 k-points): 2.5 min on 16 vCPUs (AMD EPYC).", "Together these used 8.2 vCPU-hours."]}}